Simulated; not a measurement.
{"formula": "Pb3Ga3Ge2SbO14", "space_group": "P321", "property": "shifts of the vibrations at Γ with pressure", "method": {"name": "harmonic modes at Γ, from force constants by perturbation theory in r²SCAN, in cells with 2% less and more volume, with the shape and atoms relaxed", "program": "The DFT code, with our own scripts for the modes and their slopes", "known_error": "In our tests on 14 insulators without moments, half of 62 measured slopes, all under 10 cm⁻¹ per GPa, were met within 0.4, and nine in ten within 1.1."}, "notes": ["A Grüneisen parameter is −d ln ν/d ln V, and a slope is that times the frequency over the bulk modulus, both at zero pressure and 0 K.", "Under 50 cm⁻¹ neither a Grüneisen parameter nor a slope counts as a value, since a small error in the forces can change them much.", "In our tests, two codes' Grüneisen parameters differed by up to 0.15 for lines above 170 cm⁻¹, and mostly by up to 0.4 for those from 90 to 150, and none under 90 was compared. For a line near 90 cm⁻¹ that pressure softens fast, they were −5.9 and −4.4.", "Polar modes are taken at their transverse frequencies.", "The vibrations are calculated without spin–orbit coupling, which can shift them with such heavy atoms.", "The remaining notes are on the crystal's structure and ground state.", "The gap in r²SCAN is typically 20 to 30% too narrow, by our tests.", "With spin–orbit coupling a gap in r²SCAN is usually too narrow, so it needn't be nearer the real one than the gap without."], "caution": "Some of these results are doubtful; see the notes after them.", "values": {"highest_mode_slope_cm-1_per_GPa": 4.9, "highest_mode_gruneisen_parameter": 0.63, "least_gruneisen_parameter_of_modes_from_50_cm-1": -0.7, "modes": [{"frequency_cm-1": 12, "symmetry": "E", "allowed_in": "Raman and infrared", "gruneisen_parameter": null, "slope_cm-1_per_GPa": null, "kinetic_energy_and_motion": "Pb 78%"}, {"frequency_cm-1": 33, "symmetry": "A2", "allowed_in": "infrared", "gruneisen_parameter": null, "slope_cm-1_per_GPa": null, "kinetic_energy_and_motion": "O 64%, Pb 26%"}, {"frequency_cm-1": 59, "symmetry": "E", "allowed_in": "Raman and infrared", "gruneisen_parameter": 6.0, "slope_cm-1_per_GPa": 3.3, "kinetic_energy_and_motion": "Pb 86%"}, {"frequency_cm-1": 68, "symmetry": "A1", "allowed_in": "Raman", "gruneisen_parameter": 2.8, "slope_cm-1_per_GPa": 1.8, "kinetic_energy_and_motion": "Pb 96%"}, {"frequency_cm-1": 81, "symmetry": "E", "allowed_in": "Raman and infrared", "gruneisen_parameter": 2.1, "slope_cm-1_per_GPa": 1.6, "kinetic_energy_and_motion": "Pb 66%"}, {"frequency_cm-1": 87, "symmetry": "A2", "allowed_in": "infrared", "gruneisen_parameter": 1.3, "slope_cm-1_per_GPa": 1.0, "kinetic_energy_and_motion": "Pb 54%, Sb 20%, O 19%"}, {"frequency_cm-1": 93, "symmetry": "A2", "allowed_in": "infrared", "gruneisen_parameter": 1.2, "slope_cm-1_per_GPa": 1.0, "kinetic_energy_and_motion": "Pb 51%, O 18%, Ga 17%"}, {"frequency_cm-1": 102, "symmetry": "E", "allowed_in": "Raman and infrared", "gruneisen_parameter": -0.7, "slope_cm-1_per_GPa": -0.7, "kinetic_energy_and_motion": "Ga 38%, O 34%, Ge 23%"}, {"frequency_cm-1": 128, "symmetry": "E", "allowed_in": "Raman and infrared", "gruneisen_parameter": 0.7, "slope_cm-1_per_GPa": 0.8, "kinetic_energy_and_motion": "O 48%, Sb 27%"}, {"frequency_cm-1": 144, "symmetry": "E", "allowed_in": "Raman and infrared", "gruneisen_parameter": 0.5, "slope_cm-1_per_GPa": 0.7, "kinetic_energy_and_motion": "O 58%, Ge 16%"}, {"frequency_cm-1": 144, "symmetry": "A2", "allowed_in": "infrared", "gruneisen_parameter": 0.3, "slope_cm-1_per_GPa": 0.5, "kinetic_energy_and_motion": "O 65%"}, {"frequency_cm-1": 150, "symmetry": "A1", "allowed_in": "Raman", "gruneisen_parameter": 1.5, "slope_cm-1_per_GPa": 2.1, "kinetic_energy_and_motion": "Ge 59%, O 38%"}, {"frequency_cm-1": 154, "symmetry": "E", "allowed_in": "Raman and infrared", "gruneisen_parameter": 0.1, "slope_cm-1_per_GPa": 0.2, "kinetic_energy_and_motion": "O 62%, Ga 16%"}, {"frequency_cm-1": 170, "symmetry": "A1", "allowed_in": "Raman", "gruneisen_parameter": 1.71, "slope_cm-1_per_GPa": 2.7, "kinetic_energy_and_motion": "O 71%, Ga 22%"}, {"frequency_cm-1": 184, "symmetry": "A2", "allowed_in": "infrared", "gruneisen_parameter": 0.13, "slope_cm-1_per_GPa": 0.2, "kinetic_energy_and_motion": "Ge 35%, O 35%, Ga 26%"}, {"frequency_cm-1": 210, "symmetry": "A1", "allowed_in": "Raman", "gruneisen_parameter": -0.32, "slope_cm-1_per_GPa": -0.6, "kinetic_energy_and_motion": "O 55%, Ga 42%"}, {"frequency_cm-1": 214, "symmetry": "E", "allowed_in": "Raman and infrared", "gruneisen_parameter": 0.36, "slope_cm-1_per_GPa": 0.7, "kinetic_energy_and_motion": "Ga 53%, O 46%"}, {"frequency_cm-1": 221, "symmetry": "A2", "allowed_in": "infrared", "gruneisen_parameter": 0.79, "slope_cm-1_per_GPa": 1.6, "kinetic_energy_and_motion": "Ga 60%, O 34%"}, {"frequency_cm-1": 228, "symmetry": "E", "allowed_in": "Raman and infrared", "gruneisen_parameter": 1.09, "slope_cm-1_per_GPa": 2.3, "kinetic_energy_and_motion": "O 63%, Ga 32%"}, {"frequency_cm-1": 244, "symmetry": "E", "allowed_in": "Raman and infrared", "gruneisen_parameter": 0.48, "slope_cm-1_per_GPa": 1.1, "kinetic_energy_and_motion": "O 62%, Ga 25%"}, {"frequency_cm-1": 275, "symmetry": "E", "allowed_in": "Raman and infrared", "gruneisen_parameter": 0.9, "slope_cm-1_per_GPa": 2.3, "kinetic_energy_and_motion": "O 79%"}, {"frequency_cm-1": 295, "symmetry": "E", "allowed_in": "Raman and infrared", "gruneisen_parameter": -0.05, "slope_cm-1_per_GPa": -0.1, "kinetic_energy_and_motion": "O 68%, Sb 23%"}, {"frequency_cm-1": 309, "symmetry": "E", "allowed_in": "Raman and infrared", "gruneisen_parameter": 0.17, "slope_cm-1_per_GPa": 0.5, "kinetic_energy_and_motion": "O 60%, Ge 34%"}, {"frequency_cm-1": 318, "symmetry": "A2", "allowed_in": "infrared", "gruneisen_parameter": 0.53, "slope_cm-1_per_GPa": 1.6, "kinetic_energy_and_motion": "Sb 51%, O 25%, Ga 23%"}, {"frequency_cm-1": 319, "symmetry": "A1", "allowed_in": "Raman", "gruneisen_parameter": 0.27, "slope_cm-1_per_GPa": 0.8, "kinetic_energy_and_motion": "O 75%, Ga 23%"}, {"frequency_cm-1": 352, "symmetry": "E", "allowed_in": "Raman and infrared", "gruneisen_parameter": 0.53, "slope_cm-1_per_GPa": 1.7, "kinetic_energy_and_motion": "O 81%, Ge 16%"}, {"frequency_cm-1": 442, "symmetry": "E", "allowed_in": "Raman and infrared", "gruneisen_parameter": 1.02, "slope_cm-1_per_GPa": 4.2, "kinetic_energy_and_motion": "O 83%"}, {"frequency_cm-1": 458, "symmetry": "E", "allowed_in": "Raman and infrared", "gruneisen_parameter": 0.93, "slope_cm-1_per_GPa": 4.0, "kinetic_energy_and_motion": "O 75%, Ga 16%"}, {"frequency_cm-1": 484, "symmetry": "E", "allowed_in": "Raman and infrared", "gruneisen_parameter": 1.12, "slope_cm-1_per_GPa": 5.0, "kinetic_energy_and_motion": "O 87%"}, {"frequency_cm-1": 484, "symmetry": "A2", "allowed_in": "infrared", "gruneisen_parameter": 0.73, "slope_cm-1_per_GPa": 3.3, "kinetic_energy_and_motion": "O 72%"}, {"frequency_cm-1": 492, "symmetry": "A1", "allowed_in": "Raman", "gruneisen_parameter": 0.88, "slope_cm-1_per_GPa": 4.0, "kinetic_energy_and_motion": "O 80%"}, {"frequency_cm-1": 510, "symmetry": "A2", "allowed_in": "infrared", "gruneisen_parameter": 1.45, "slope_cm-1_per_GPa": 6.9, "kinetic_energy_and_motion": "O 83%"}, {"frequency_cm-1": 536, "symmetry": "A1", "allowed_in": "Raman", "gruneisen_parameter": 1.16, "slope_cm-1_per_GPa": 5.8, "kinetic_energy_and_motion": "O 99%"}, {"frequency_cm-1": 541, "symmetry": "E", "allowed_in": "Raman and infrared", "gruneisen_parameter": 0.98, "slope_cm-1_per_GPa": 5.0, "kinetic_energy_and_motion": "O 80%"}, {"frequency_cm-1": 636, "symmetry": "E", "allowed_in": "Raman and infrared", "gruneisen_parameter": 0.92, "slope_cm-1_per_GPa": 5.4, "kinetic_energy_and_motion": "O 93%"}, {"frequency_cm-1": 658, "symmetry": "A2", "allowed_in": "infrared", "gruneisen_parameter": 0.95, "slope_cm-1_per_GPa": 5.9, "kinetic_energy_and_motion": "O 89%"}, {"frequency_cm-1": 700, "symmetry": "E", "allowed_in": "Raman and infrared", "gruneisen_parameter": 1.06, "slope_cm-1_per_GPa": 6.9, "kinetic_energy_and_motion": "O 92%"}, {"frequency_cm-1": 735, "symmetry": "A1", "allowed_in": "Raman", "gruneisen_parameter": 0.76, "slope_cm-1_per_GPa": 5.2, "kinetic_energy_and_motion": "O 98%"}, {"frequency_cm-1": 746, "symmetry": "E", "allowed_in": "Raman and infrared", "gruneisen_parameter": 0.75, "slope_cm-1_per_GPa": 5.2, "kinetic_energy_and_motion": "O 89%; stretches Ge–O"}, {"frequency_cm-1": 764, "symmetry": "A2", "allowed_in": "infrared", "gruneisen_parameter": 0.41, "slope_cm-1_per_GPa": 3.0, "kinetic_energy_and_motion": "O 83%, Ge 16%; stretches Ge–O"}, {"frequency_cm-1": 776, "symmetry": "A1", "allowed_in": "Raman", "gruneisen_parameter": 0.42, "slope_cm-1_per_GPa": 3.0, "kinetic_energy_and_motion": "O 86%; stretches Ge–O"}, {"frequency_cm-1": 797, "symmetry": "E", "allowed_in": "Raman and infrared", "gruneisen_parameter": 0.6, "slope_cm-1_per_GPa": 4.5, "kinetic_energy_and_motion": "O 91%; stretches Ge–O"}, {"frequency_cm-1": 823, "symmetry": "A2", "allowed_in": "infrared", "gruneisen_parameter": 0.62, "slope_cm-1_per_GPa": 4.8, "kinetic_energy_and_motion": "O 95%; stretches Ge–O"}, {"frequency_cm-1": 838, "symmetry": "A1", "allowed_in": "Raman", "gruneisen_parameter": 0.63, "slope_cm-1_per_GPa": 4.9, "kinetic_energy_and_motion": "O 95%; stretches Ge–O"}], "bulk_modulus_GPa": 107, "percent_change_of_axes_for_1_percent_of_volume": {"a": 0.38, "c": 0.24}}, "structure": {"cell": {"a": 8.465, "c": 5.126}, "sites": [["Pb", "3e", 0.4207, 0, 0], ["Ga", "3f", 0.7523, 0, 0.5], ["Ge", "2d", "1/3", "2/3", 0.4758], ["Sb", "1a", 0, 0, 0], ["O", "2d", "1/3", "2/3", 0.8114], ["O", "6g", 0.0903, 0.2164, 0.7692], ["O", "6g", 0.1655, 0.7041, 0.3308]], "relaxed_in": "r²SCAN", "starting_structure": "a calculated one from the Materials Cloud three-dimensional crystals database, as copied in the data set Massive Atomic Diversity"}, "ground_state": {"method": "r²SCAN", "program": "dft", "energy_above_hull_meV_per_atom": 0, "magnetic_order": "none"}, "notes_on_the_results": {"notes": ["The line at 12 cm⁻¹ would turn imaginary within the range of volume, so its slope holds only close to the relaxed crystal.", "The lowest frequency is too near zero to tell whether the crystal would distort, since for such a vibration a real one under 20 cm⁻¹ can't be told from an imaginary one.", "Its harmonic spectrum, by frozen waves, has a mode of 32i cm⁻¹ at M, so the crystal may distort at 0 K, and all of this is for the undistorted structure."]}, "run_times": {"this_property": ["r²SCAN relaxation in a fixed cell, 5 runs (23 atoms, 180 k-points): from 17 s (1 step) to 35 s (6 steps) on 16 vCPUs (AMD EPYC), summing to 2.1 min.", "r²SCAN DFPT Γ-point phonons with their ground state, 3 runs (23 atoms, 36 k-points): 54 s to 1.8 min each on 16 vCPUs (Intel Xeon), summing to 3.8 min.", "Together these used 94 vCPU-minutes."]}}